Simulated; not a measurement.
{"material": "amorphous Ca₀.₉Hf₀.₁O₁.₁ on 4H-SiC", "family": "amorphous insulators on GaN and silicon carbide", "design": {"channel": "4H-SiC", "host": "Ca", "guest": "Hf", "share": 0.1, "nitrogen": 0}, "what": "one periodic stack of amorphous Ca₀.₉Hf₀.₁O₁.₁ and 4H-SiC(0001), with two interfaces", "formula": "Ca44Hf5C120H24O66Si120", "method": "Quenched from the melt with the learned potential PET-MAD, and partly relaxed in r²SCAN with the channel's inner planes held. The barriers use this stack's line-up, HSE06 edges for the channel, and dielectric-dependent PBE0 edges for the vibrating glass. The channel is two mirrored halves, whose backs are capped with hydrogen and face each other across a gap.", "check_against_measurements": {"summary": "Barriers for holes were compared with 18 photoemission values from three groups, mostly of simple oxides on GaN. A change of insulator within one group's values was 0.63 eV off, against 1.03 eV for predicting no change, but among the metal oxides alone it was hardly better than predicting no change. Barriers for electrons failed the same check (1.6 eV off, no better than no change), and oxynitrides, the interface's own dipole and the other properties are unchecked.", "properties": {"barrier for holes": {"bar": "missed, with an error in a change of 0.63 eV, where 0.5 was allowed and predicting no change gives 1.03", "least_change_taken_as_resolved": "0.65 eV"}}, "failed": {"barrier for electrons": "an error in a change of 1.63 eV, against a bar of 0.50 and 1.60 for predicting no change"}}, "known_limit": "Against 12 measured cases on GaN and SiC, ten of this method's conduction edges were within about 0.8 eV, as often high as low. MgO's was about 3 eV too low, and that of an oxide of Al and Ti 1.5 eV too high. So a change in the barrier for electrons between insulators was no better than predicting none.", "caveats": ["By our own rule, a cell is partly crystallised if its cations' strongest Bragg peak is over half a perfect crystal's. Glassy ones have 0.15 to 0.4 of it, and some lie between.", "The hybrid's gaps of these glasses can miss those of real films by about 2 eV either way. Silica's is 9.9 eV against a measured 8.9 (Afanas'ev and Stesmans, 2000), and MgO's barriers on GaN are 2.3 eV for holes and 0.1 for electrons, against a measured 1.2 and 2.8 (Supardan and colleagues, 2019)."], "quench_ps": 13.8, "partly_crystallised": false, "strongest_bragg_peak_of_the_cations": 0.483, "barriers_ev": {"electrons": -0.575, "holes": 2.353}, "r2scan_gap_at_one_k_point_ev": 1.525, "largest_force_left_ev_angstrom": 0.527, "structure_from_learned_potential": {"lattice_angstrom": [[9.228, 5.328, 0.0], [-9.228, 5.328, 0.0], [0.0, 0.0, 56.122]], "sites_fractional": [["Si", 0.0031, 0.4964, 0.4886], ["Si", 0.1655, 0.8328, 0.4889], ["Si", 0.0026, 0.0067, 0.4889], ["Si", 0.1675, 0.3336, 0.4891], ["Si", 0.3349, 0.6736, 0.4895], ["Si", 0.3346, 0.166, 0.489], ["Si", 0.494, 0.4995, 0.4898], ["Si", 0.6675, 0.8339, 0.4826], ["Si", 0.4981, 0.0036, 0.489], ["Si", 0.6693, 0.3428, 0.4894], ["Si", 0.8373, 0.6695, 0.4896], ["Si", 0.8249, 0.163, 0.4895], ["C", 0.168, 0.6682, 0.4773], ["C", 0.332, 0.9979, 0.477], ["C", 0.169, 0.1688, 0.4771], ["C", 0.3323, 0.5049, 0.4777], ["C", 0.5013, 0.8376, 0.477], ["C", 0.5001, 0.337, 0.4776], ["C", 0.6662, 0.6647, 0.4777], ["C", 0.8336, 0.002, 0.4767], ["C", 0.6639, 0.1703, 0.4778], ["C", 0.8376, 0.5043, 0.4774], ["C", 0.0007, 0.837, 0.4778], ["C", 0.9964, 0.3266, 0.4774], ["Si", 0.1668, 0.6667, 0.4438], ["Si", 0.333, 0.9997, 0.4437], ["Si", 0.1674, 0.1671, 0.4438], ["Si", 0.3325, 0.5005, 0.444], ["Si", 0.4994, 0.834, 0.443], ["Si", 0.4997, 0.3339, 0.444], ["Si", 0.6665, 0.6653, 0.4433], ["Si", 0.8342, 0.0013, 0.4429], ["Si", 0.6661, 0.168, 0.444], ["Si", 0.8343, 0.5008, 0.4439], ["Si", 0.0007, 0.8339, 0.4439], ["Si", 0.999, 0.3317, 0.4439], ["C", 0.1667, 0.5, 0.4323], ["C", 0.3333, 0.8333, 0.4323], ["C", 0.1667, 1.0, 0.4323], ["C", 0.3333, 0.3333, 0.4323], ["C", 0.5, 0.6667, 0.4323], ["C", 0.5, 0.1667, 0.4323], ["C", 0.6667, 0.5, 0.4323], ["C", 0.8333, 0.8333, 0.4323], ["C", 0.6667, 1.0, 0.4323], ["C", 0.8333, 0.3333, 0.4323], ["C", 0.0, 0.6667, 0.4323], ["C", 0.0, 0.1667, 0.4323], ["Si", 0.1667, 0.5, 0.3986], ["Si", 0.3333, 0.8333, 0.3986], ["Si", 0.1667, 1.0, 0.3986], ["Si", 0.3333, 0.3333, 0.3986], ["Si", 0.5, 0.6667, 0.3986], ["Si", 0.5, 0.1667, 0.3986], ["Si", 0.6667, 0.5, 0.3986], ["Si", 0.8333, 0.8333, 0.3986], ["Si", 0.6667, 1.0, 0.3986], ["Si", 0.8333, 0.3333, 0.3986], ["Si", 0.0, 0.6667, 0.3986], ["Si", 0.0, 0.1667, 0.3986], ["C", 0.1667, 0.6667, 0.3873], ["C", 0.3333, 0.0, 0.3873], ["C", 0.1667, 0.1667, 0.3873], ["C", 0.3333, 0.5, 0.3873], ["C", 0.5, 0.8333, 0.3873], ["C", 0.5, 0.3333, 0.3873], ["C", 0.6667, 0.6667, 0.3873], ["C", 0.8333, 0.0, 0.3873], ["C", 0.6667, 0.1667, 0.3873], ["C", 0.8333, 0.5, 0.3873], ["C", 0.0, 0.8333, 0.3873], ["C", 0.0, 0.3333, 0.3873], ["Si", 0.1667, 0.6667, 0.3537], ["Si", 0.3333, 0.0, 0.3537], ["Si", 0.1667, 0.1667, 0.3537], ["Si", 0.3333, 0.5, 0.3537], ["Si", 0.5, 0.8333, 0.3537], ["Si", 0.5, 0.3333, 0.3537], ["Si", 0.6667, 0.6667, 0.3537], ["Si", 0.8333, 0.0, 0.3537], ["Si", 0.6667, 0.1667, 0.3537], ["Si", 0.8333, 0.5, 0.3537], ["Si", 0.0, 0.8333, 0.3537], ["Si", 0.0, 0.3333, 0.3537], ["C", 1.0, 0.5, 0.3426], ["C", 0.1667, 0.8333, 0.3426], ["C", 0.0, 0.0, 0.3426], ["C", 0.1667, 0.3333, 0.3426], ["C", 0.3333, 0.6667, 0.3426], ["C", 0.3333, 0.1667, 0.3426], ["C", 0.5, 0.5, 0.3426], ["C", 0.6667, 0.8333, 0.3426], ["C", 0.5, 1.0, 0.3426], ["C", 0.6667, 0.3333, 0.3426], ["C", 0.8333, 0.6667, 0.3426], ["C", 0.8333, 0.1667, 0.3426], ["Si", 1.0, 0.5, 0.3088], ["Si", 0.1667, 0.8333, 0.3088], ["Si", 0.0, 0.0, 0.3088], ["Si", 0.1667, 0.3333, 0.3088], ["Si", 0.3333, 0.6667, 0.3088], ["Si", 0.3333, 0.1667, 0.3088], ["Si", 0.5, 0.5, 0.3088], ["Si", 0.6667, 0.8333, 0.3088], ["Si", 0.5, 1.0, 0.3088], ["Si", 0.6667, 0.3333, 0.3088], ["Si", 0.8333, 0.6667, 0.3088], ["Si", 0.8333, 0.1667, 0.3088], ["C", 0.1667, 0.6667, 0.2976], ["C", 0.3333, 0.0, 0.2976], ["C", 0.1667, 0.1667, 0.2976], ["C", 0.3333, 0.5, 0.2976], ["C", 0.5, 0.8333, 0.2976], ["C", 0.5, 0.3333, 0.2976], ["C", 0.6667, 0.6667, 0.2976], ["C", 0.8333, 0.0, 0.2976], ["C", 0.6667, 0.1667, 0.2976], ["C", 0.8333, 0.5, 0.2976], ["C", 0.0, 0.8333, 0.2976], ["C", 0.0, 0.3333, 0.2976], ["H", 0.1667, 0.6667, 0.2785], ["H", 0.3333, 0.0, 0.2785], ["H", 0.1667, 0.1667, 0.2785], ["H", 0.3333, 0.5, 0.2785], ["H", 0.5, 0.8333, 0.2785], ["H", 0.5, 0.3333, 0.2785], ["H", 0.6667, 0.6667, 0.2785], ["H", 0.8333, 0.0, 0.2785], ["H", 0.6667, 0.1667, 0.2785], ["H", 0.8333, 0.5, 0.2785], ["H", 0.0, 0.8333, 0.2785], ["H", 0.0, 0.3333, 0.2785], ["Si", 0.9981, 0.4969, 0.9994], ["Si", 0.1705, 0.8351, 0.9988], ["Si", 0.0011, 0.0009, 0.9976], ["Si", 0.1639, 0.3323, 0.9991], ["Si", 0.3337, 0.6686, 0.9982], ["Si", 0.3339, 0.1638, 0.9992], ["Si", 0.4964, 0.4971, 0.0085], ["Si", 0.6603, 0.8271, 0.9982], ["Si", 0.5053, 0.0062, 0.9991], ["Si", 0.67, 0.3426, 0.9987], ["Si", 0.8384, 0.6692, 0.9992], ["Si", 0.8333, 0.1702, 0.9981], ["C", 0.1666, 0.6654, 0.0104], ["C", 0.3354, 0.0001, 0.0111], ["C", 0.1671, 0.1669, 0.0104], ["C", 0.3307, 0.501, 0.0112], ["C", 0.4995, 0.834, 0.0104], ["C", 0.4993, 0.3312, 0.0118], ["C", 0.6671, 0.6649, 0.0112], ["C", 0.8303, 0.9983, 0.0092], ["C", 0.6699, 0.1738, 0.0105], ["C", 0.8356, 0.5033, 0.0113], ["C", 0.0024, 0.836, 0.0104], ["C", 0.9993, 0.3322, 0.0111], ["Si", 0.1667, 0.6669, 0.0442], ["Si", 0.3332, 0.9994, 0.0445], ["Si", 0.1659, 0.1658, 0.0442], ["Si", 0.3315, 0.5003, 0.0455], ["Si", 0.4998, 0.8341, 0.0442], ["Si", 0.5, 0.3316, 0.0456], ["Si", 0.6681, 0.6676, 0.0454], ["Si", 0.8327, 0.0002, 0.0437], ["Si", 0.6679, 0.1682, 0.0442], ["Si", 0.8344, 0.5005, 0.0446], ["Si", 0.001, 0.8341, 0.0442], ["Si", 0.9991, 0.3324, 0.0445], ["C", 0.1667, 0.5, 0.056], ["C", 0.3333, 0.8333, 0.056], ["C", 0.1667, 1.0, 0.056], ["C", 0.3333, 0.3333, 0.056], ["C", 0.5, 0.6667, 0.056], ["C", 0.5, 0.1667, 0.056], ["C", 0.6667, 0.5, 0.056], ["C", 0.8333, 0.8333, 0.056], ["C", 0.6667, 1.0, 0.056], ["C", 0.8333, 0.3333, 0.056], ["C", 0.0, 0.6667, 0.056], ["C", 0.0, 0.1667, 0.056], ["Si", 0.1667, 0.5, 0.0897], ["Si", 0.3333, 0.8333, 0.0897], ["Si", 0.1667, 1.0, 0.0897], ["Si", 0.3333, 0.3333, 0.0897], ["Si", 0.5, 0.6667, 0.0897], ["Si", 0.5, 0.1667, 0.0897], ["Si", 0.6667, 0.5, 0.0897], ["Si", 0.8333, 0.8333, 0.0897], ["Si", 0.6667, 1.0, 0.0897], ["Si", 0.8333, 0.3333, 0.0897], ["Si", 0.0, 0.6667, 0.0897], ["Si", 0.0, 0.1667, 0.0897], ["C", 0.1667, 0.6667, 0.101], ["C", 0.3333, 0.0, 0.101], ["C", 0.1667, 0.1667, 0.101], ["C", 0.3333, 0.5, 0.101], ["C", 0.5, 0.8333, 0.101], ["C", 0.5, 0.3333, 0.101], ["C", 0.6667, 0.6667, 0.101], ["C", 0.8333, 0.0, 0.101], ["C", 0.6667, 0.1667, 0.101], ["C", 0.8333, 0.5, 0.101], ["C", 0.0, 0.8333, 0.101], ["C", 0.0, 0.3333, 0.101], ["Si", 0.1667, 0.6667, 0.1346], ["Si", 0.3333, 0.0, 0.1346], ["Si", 0.1667, 0.1667, 0.1346], ["Si", 0.3333, 0.5, 0.1346], ["Si", 0.5, 0.8333, 0.1346], ["Si", 0.5, 0.3333, 0.1346], ["Si", 0.6667, 0.6667, 0.1346], ["Si", 0.8333, 0.0, 0.1346], ["Si", 0.6667, 0.1667, 0.1346], ["Si", 0.8333, 0.5, 0.1346], ["Si", 0.0, 0.8333, 0.1346], ["Si", 0.0, 0.3333, 0.1346], ["C", 1.0, 0.5, 0.1457], ["C", 0.1667, 0.8333, 0.1457], ["C", 0.0, 0.0, 0.1457], ["C", 0.1667, 0.3333, 0.1457], ["C", 0.3333, 0.6667, 0.1457], ["C", 0.3333, 0.1667, 0.1457], ["C", 0.5, 0.5, 0.1457], ["C", 0.6667, 0.8333, 0.1457], ["C", 0.5, 1.0, 0.1457], ["C", 0.6667, 0.3333, 0.1457], ["C", 0.8333, 0.6667, 0.1457], ["C", 0.8333, 0.1667, 0.1457], ["Si", 1.0, 0.5, 0.1795], ["Si", 0.1667, 0.8333, 0.1795], ["Si", 0.0, 0.0, 0.1795], ["Si", 0.1667, 0.3333, 0.1795], ["Si", 0.3333, 0.6667, 0.1795], ["Si", 0.3333, 0.1667, 0.1795], ["Si", 0.5, 0.5, 0.1795], ["Si", 0.6667, 0.8333, 0.1795], ["Si", 0.5, 1.0, 0.1795], ["Si", 0.6667, 0.3333, 0.1795], ["Si", 0.8333, 0.6667, 0.1795], ["Si", 0.8333, 0.1667, 0.1795], ["C", 0.1667, 0.6667, 0.1907], ["C", 0.3333, 0.0, 0.1907], ["C", 0.1667, 0.1667, 0.1907], ["C", 0.3333, 0.5, 0.1907], ["C", 0.5, 0.8333, 0.1907], ["C", 0.5, 0.3333, 0.1907], ["C", 0.6667, 0.6667, 0.1907], ["C", 0.8333, 0.0, 0.1907], ["C", 0.6667, 0.1667, 0.1907], ["C", 0.8333, 0.5, 0.1907], ["C", 0.0, 0.8333, 0.1907], ["C", 0.0, 0.3333, 0.1907], ["H", 0.1667, 0.6667, 0.2098], ["H", 0.3333, 0.0, 0.2098], ["H", 0.1667, 0.1667, 0.2098], ["H", 0.3333, 0.5, 0.2098], ["H", 0.5, 0.8333, 0.2098], ["H", 0.5, 0.3333, 0.2098], ["H", 0.6667, 0.6667, 0.2098], ["H", 0.8333, 0.0, 0.2098], ["H", 0.6667, 0.1667, 0.2098], ["H", 0.8333, 0.5, 0.2098], ["H", 0.0, 0.8333, 0.2098], ["H", 0.0, 0.3333, 0.2098], ["O", 0.7626, 0.9703, 0.9101], ["Ca", 0.0879, 0.7889, 0.5935], ["Ca", 0.6884, 0.8695, 0.6931], ["O", 0.878, 0.4573, 0.8356], ["O", 0.8566, 0.3175, 0.7836], ["Ca", 0.6536, 0.5237, 0.5437], ["O", 0.1929, 0.3118, 0.5694], ["O", 0.4239, 0.4258, 0.6513], ["O", 0.3225, 0.8513, 0.617], ["O", 0.518, 0.0191, 0.9705], ["Ca", 0.993, 0.8648, 0.5418], ["Hf", 0.7521, 0.7577, 0.5911], ["Ca", 0.6585, 0.1705, 0.6922], ["O", 0.8018, 0.3926, 0.672], ["O", 0.3495, 0.1683, 0.9708], ["O", 0.8662, 0.6668, 0.5697], ["O", 0.0653, 0.5318, 0.9252], ["O", 0.3546, 0.7056, 0.5184], ["Ca", 0.3801, 0.5332, 0.6805], ["O", 0.0549, 0.6404, 0.703], ["O", 0.8727, 0.3208, 0.5675], ["O", 0.1502, 0.3765, 0.689], ["O", 0.6625, 0.1966, 0.6137], ["O", 0.7677, 0.0655, 0.6667], ["O", 0.8482, 0.2024, 0.8646], ["Ca", 0.8624, 0.9427, 0.6419], ["O", 0.222, 0.6785, 0.5628], ["Ca", 0.084, 0.4132, 0.5922], ["O", 0.3357, 0.6614, 0.9694], ["Ca", 0.8392, 0.2706, 0.6412], ["Ca", 0.5228, 0.8628, 0.7511], ["Ca", 0.7526, 0.4204, 0.5937], ["Ca", 0.4309, 0.7541, 0.5925], ["O", 0.5741, 0.681, 0.5664], ["O", 0.6798, 0.3635, 0.5181], ["O", 0.8375, 0.6765, 0.5186], ["Hf", 0.1651, 0.6481, 0.6344], ["O", 0.1772, 0.833, 0.9699], ["Ca", 0.1994, 0.1926, 0.9479], ["O", 0.4891, 0.5089, 0.5186], ["O", 0.549, 0.3048, 0.5686], ["O", 0.9841, 0.4846, 0.9704], ["Ca", 0.1648, 0.2971, 0.6479], ["O", 0.0766, 0.0645, 0.6638], ["Ca", 0.7639, 0.0891, 0.5919], ["Ca", 0.3149, 0.5215, 0.542], ["O", 0.0188, 0.4845, 0.5166], ["O", 0.8373, 0.1808, 0.9687], ["O", 0.2817, 0.5546, 0.6155], ["Hf", 0.9303, 0.3375, 0.9406], ["Ca", 0.6728, 0.5272, 0.6515], ["O", 0.3036, 0.7425, 0.738], ["O", 0.0702, 0.4631, 0.6534], ["Ca", 0.6493, 0.1949, 0.5427], ["Ca", 0.6014, 0.5514, 0.9569], ["Ca", 0.8711, 0.5194, 0.7956], ["O", 0.1656, 0.3442, 0.9706], ["O", 0.9471, 0.8738, 0.6083], ["Ca", 0.3492, 0.8456, 0.7004], ["Ca", 0.811, 0.171, 0.75], ["O", 0.3406, 0.1538, 0.5171], ["O", 0.6668, 0.5675, 0.6106], ["Ca", 0.9899, 0.2044, 0.5414], ["O", 0.8333, 0.6712, 0.9703], ["O", 0.1622, 0.8262, 0.5185], ["O", 0.7678, 0.2859, 0.9181], ["O", 0.6025, 0.9964, 0.7197], ["O", 0.4116, 0.4105, 0.9359], ["O", 0.7962, 0.1331, 0.5182], ["O", 0.8943, 0.296, 0.714], ["O", 0.9356, 0.6824, 0.7663], ["Ca", 0.8086, 0.9785, 0.9487], ["O", 0.6627, 0.3692, 0.9705], ["Ca", 0.9723, 0.5478, 0.5481], ["Ca", 0.9971, 0.1395, 0.696], ["O", 0.2941, 0.1694, 0.6134], ["Ca", 0.0728, 0.6279, 0.7426], ["Ca", 0.2604, 0.0268, 0.649], ["O", 0.4427, 0.0385, 0.6721], ["Ca", 0.9459, 0.1253, 0.892], ["O", 0.9761, 0.2018, 0.6166], ["Ca", 0.8529, 0.2577, 0.8233], ["Ca", 0.879, 0.8495, 0.7512], ["Ca", 0.3644, 0.8546, 0.9474], ["Ca", 0.5303, 0.1981, 0.9442], ["O", 0.5151, 0.9563, 0.5644], ["O", 0.7643, 0.7427, 0.6677], ["O", 0.9922, 0.0195, 0.5174], ["Ca", 0.2634, 0.4972, 0.9398], ["O", 0.0396, 0.2499, 0.9257], ["Ca", 0.6337, 0.0667, 0.8987], ["O", 0.4919, 0.9922, 0.5182], ["Hf", 0.9951, 0.4503, 0.6886], ["Hf", 0.3222, 0.8635, 0.5432], ["Ca", 0.0847, 0.1032, 0.5948], ["Ca", 0.3257, 0.2182, 0.5513], ["Ca", 0.8864, 0.4119, 0.8745], ["O", 0.6472, 0.7936, 0.9699], ["O", 0.0091, 0.5675, 0.6102], ["Ca", 0.4174, 0.4248, 0.6106], ["O", 0.9069, 0.9178, 0.7133], ["O", 0.1229, 0.7748, 0.6549], ["Ca", 0.5263, 0.9334, 0.6473], ["O", 0.8526, 0.9636, 0.5661], ["O", 0.232, 0.9633, 0.5637], ["O", 0.6656, 0.8631, 0.6108], ["O", 0.457, 0.7616, 0.6765], ["O", 0.0059, 0.0078, 0.9688], ["Ca", 0.977, 0.8012, 0.6845], ["Ca", 0.003, 0.6685, 0.9488], ["Ca", 0.6535, 0.8813, 0.5408], ["O", 0.7529, 0.9499, 0.7632], ["O", 0.4421, 0.0109, 0.9184], ["O", 0.1777, 0.335, 0.5178], ["Ca", 0.4388, 0.0951, 0.5955]]}, "structure_after_r2scan": {"lattice_angstrom": [[9.228, 5.328, 0.0], [-9.228, 5.328, 0.0], [0.0, 0.0, 56.122]], "sites_fractional": [["Si", 0.9974, 0.4979, 0.4887], ["Si", 0.1705, 0.8314, 0.4893], ["Si", 0.0011, 0.0003, 0.4891], ["Si", 0.1651, 0.3345, 0.4889], ["Si", 0.3345, 0.6679, 0.4892], ["Si", 0.3301, 0.1655, 0.4892], ["Si", 0.4975, 0.4979, 0.4896], ["Si", 0.6664, 0.8334, 0.4807], ["Si", 0.4989, 0.0037, 0.489], ["Si", 0.6661, 0.3354, 0.4895], ["Si", 0.8346, 0.6697, 0.4896], ["Si", 0.8299, 0.1635, 0.4893], ["C", 0.1679, 0.6655, 0.4776], ["C", 0.3327, 0.9993, 0.4774], ["C", 0.1647, 0.1673, 0.4774], ["C", 0.3339, 0.5018, 0.4779], ["C", 0.4994, 0.8357, 0.4773], ["C", 0.4988, 0.3335, 0.4778], ["C", 0.6655, 0.6651, 0.4773], ["C", 0.8344, 0.0001, 0.4767], ["C", 0.666, 0.1675, 0.4779], ["C", 0.8319, 0.5024, 0.4776], ["C", 0.0028, 0.8337, 0.4782], ["C", 0.9965, 0.3302, 0.4775], ["Si", 0.1667, 0.666, 0.4439], ["Si", 0.3332, 0.0002, 0.4439], ["Si", 0.1665, 0.1667, 0.4439], ["Si", 0.3327, 0.4996, 0.444], ["Si", 0.4989, 0.8337, 0.4427], ["Si", 0.4993, 0.3331, 0.4441], ["Si", 0.6665, 0.6651, 0.4429], ["Si", 0.8347, 0.0011, 0.4427], ["Si", 0.6665, 0.1676, 0.444], ["Si", 0.8332, 0.5006, 0.444], ["Si", 0.0016, 0.8332, 0.4441], ["Si", 0.9989, 0.3326, 0.4439], ["C", 0.1667, 0.5, 0.4323], ["C", 0.3333, 0.8333, 0.4323], ["C", 0.1667, 1.0, 0.4323], ["C", 0.3333, 0.3333, 0.4323], ["C", 0.5, 0.6667, 0.4323], ["C", 0.5, 0.1667, 0.4323], ["C", 0.6667, 0.5, 0.4323], ["C", 0.8333, 0.8333, 0.4323], ["C", 0.6667, 1.0, 0.4323], ["C", 0.8333, 0.3333, 0.4323], ["C", 0.0, 0.6667, 0.4323], ["C", 0.0, 0.1667, 0.4323], ["Si", 0.1667, 0.5, 0.3986], ["Si", 0.3333, 0.8333, 0.3986], ["Si", 0.1667, 1.0, 0.3986], ["Si", 0.3333, 0.3333, 0.3986], ["Si", 0.5, 0.6667, 0.3986], ["Si", 0.5, 0.1667, 0.3986], ["Si", 0.6667, 0.5, 0.3986], ["Si", 0.8333, 0.8333, 0.3986], ["Si", 0.6667, 1.0, 0.3986], ["Si", 0.8333, 0.3333, 0.3986], ["Si", 0.0, 0.6667, 0.3986], ["Si", 0.0, 0.1667, 0.3986], ["C", 0.1667, 0.6667, 0.3873], ["C", 0.3333, 0.0, 0.3873], ["C", 0.1667, 0.1667, 0.3873], ["C", 0.3333, 0.5, 0.3873], ["C", 0.5, 0.8333, 0.3873], ["C", 0.5, 0.3333, 0.3873], ["C", 0.6667, 0.6667, 0.3873], ["C", 0.8333, 0.0, 0.3873], ["C", 0.6667, 0.1667, 0.3873], ["C", 0.8333, 0.5, 0.3873], ["C", 0.0, 0.8333, 0.3873], ["C", 0.0, 0.3333, 0.3873], ["Si", 0.1667, 0.6667, 0.3537], ["Si", 0.3333, 0.0, 0.3537], ["Si", 0.1667, 0.1667, 0.3537], ["Si", 0.3333, 0.5, 0.3537], ["Si", 0.5, 0.8333, 0.3537], ["Si", 0.5, 0.3333, 0.3537], ["Si", 0.6667, 0.6667, 0.3537], ["Si", 0.8333, 0.0, 0.3537], ["Si", 0.6667, 0.1667, 0.3537], ["Si", 0.8333, 0.5, 0.3537], ["Si", 0.0, 0.8333, 0.3537], ["Si", 0.0, 0.3333, 0.3537], ["C", 1.0, 0.5, 0.3426], ["C", 0.1667, 0.8333, 0.3426], ["C", 0.0, 0.0, 0.3426], ["C", 0.1667, 0.3333, 0.3426], ["C", 0.3333, 0.6667, 0.3426], ["C", 0.3333, 0.1667, 0.3426], ["C", 0.5, 0.5, 0.3426], ["C", 0.6667, 0.8333, 0.3426], ["C", 0.5, 1.0, 0.3426], ["C", 0.6667, 0.3333, 0.3426], ["C", 0.8333, 0.6667, 0.3426], ["C", 0.8333, 0.1667, 0.3426], ["Si", 1.0, 0.5, 0.3088], ["Si", 0.1667, 0.8333, 0.3088], ["Si", 0.0, 0.0, 0.3088], ["Si", 0.1667, 0.3333, 0.3088], ["Si", 0.3333, 0.6667, 0.3088], ["Si", 0.3333, 0.1667, 0.3088], ["Si", 0.5, 0.5, 0.3088], ["Si", 0.6667, 0.8333, 0.3088], ["Si", 0.5, 1.0, 0.3088], ["Si", 0.6667, 0.3333, 0.3088], ["Si", 0.8333, 0.6667, 0.3088], ["Si", 0.8333, 0.1667, 0.3088], ["C", 0.1667, 0.6667, 0.2976], ["C", 0.3333, 0.0, 0.2976], ["C", 0.1667, 0.1667, 0.2976], ["C", 0.3333, 0.5, 0.2976], ["C", 0.5, 0.8333, 0.2976], ["C", 0.5, 0.3333, 0.2976], ["C", 0.6667, 0.6667, 0.2976], ["C", 0.8333, 0.0, 0.2976], ["C", 0.6667, 0.1667, 0.2976], ["C", 0.8333, 0.5, 0.2976], ["C", 0.0, 0.8333, 0.2976], ["C", 0.0, 0.3333, 0.2976], ["H", 0.1667, 0.6667, 0.2785], ["H", 0.3333, 0.0, 0.2785], ["H", 0.1667, 0.1667, 0.2785], ["H", 0.3333, 0.5, 0.2785], ["H", 0.5, 0.8333, 0.2785], ["H", 0.5, 0.3333, 0.2785], ["H", 0.6667, 0.6667, 0.2785], ["H", 0.8333, 0.0, 0.2785], ["H", 0.6667, 0.1667, 0.2785], ["H", 0.8333, 0.5, 0.2785], ["H", 0.0, 0.8333, 0.2785], ["H", 0.0, 0.3333, 0.2785], ["Si", 0.999, 0.4981, 0.9996], ["Si", 0.17, 0.835, 0.9989], ["Si", 0.001, 0.0008, 0.9979], ["Si", 0.1641, 0.3323, 0.9998], ["Si", 0.3333, 0.6681, 0.9985], ["Si", 0.3335, 0.1641, 0.9995], ["Si", 0.4963, 0.4972, 0.0087], ["Si", 0.6593, 0.8264, 0.9987], ["Si", 0.5045, 0.0054, 0.9994], ["Si", 0.6699, 0.3417, 0.9989], ["Si", 0.8374, 0.6686, 0.9993], ["Si", 0.8325, 0.1699, 0.9989], ["C", 0.1665, 0.6657, 0.0104], ["C", 0.335, 0.0, 0.0111], ["C", 0.1668, 0.1666, 0.0106], ["C", 0.3309, 0.501, 0.0114], ["C", 0.499, 0.8338, 0.0106], ["C", 0.4993, 0.3316, 0.0118], ["C", 0.667, 0.665, 0.0113], ["C", 0.8302, 0.9982, 0.0092], ["C", 0.6689, 0.1729, 0.0107], ["C", 0.8357, 0.503, 0.0112], ["C", 0.002, 0.8357, 0.0103], ["C", 0.9991, 0.3328, 0.0112], ["Si", 0.1667, 0.667, 0.0442], ["Si", 0.3329, 0.9993, 0.0445], ["Si", 0.1657, 0.1655, 0.0443], ["Si", 0.3317, 0.5003, 0.0456], ["Si", 0.4996, 0.834, 0.0442], ["Si", 0.4999, 0.3317, 0.0457], ["Si", 0.6679, 0.6673, 0.0456], ["Si", 0.8325, 0.0, 0.0438], ["Si", 0.6677, 0.1682, 0.0443], ["Si", 0.8345, 0.5004, 0.0446], ["Si", 0.001, 0.8339, 0.0441], ["Si", 0.999, 0.3325, 0.0446], ["C", 0.1667, 0.5, 0.056], ["C", 0.3333, 0.8333, 0.056], ["C", 0.1667, 1.0, 0.056], ["C", 0.3333, 0.3333, 0.056], ["C", 0.5, 0.6667, 0.056], ["C", 0.5, 0.1667, 0.056], ["C", 0.6667, 0.5, 0.056], ["C", 0.8333, 0.8333, 0.056], ["C", 0.6667, 1.0, 0.056], ["C", 0.8333, 0.3333, 0.056], ["C", 0.0, 0.6667, 0.056], ["C", 0.0, 0.1667, 0.056], ["Si", 0.1667, 0.5, 0.0897], ["Si", 0.3333, 0.8333, 0.0897], ["Si", 0.1667, 1.0, 0.0897], ["Si", 0.3333, 0.3333, 0.0897], ["Si", 0.5, 0.6667, 0.0897], ["Si", 0.5, 0.1667, 0.0897], ["Si", 0.6667, 0.5, 0.0897], ["Si", 0.8333, 0.8333, 0.0897], ["Si", 0.6667, 1.0, 0.0897], ["Si", 0.8333, 0.3333, 0.0897], ["Si", 0.0, 0.6667, 0.0897], ["Si", 0.0, 0.1667, 0.0897], ["C", 0.1667, 0.6667, 0.101], ["C", 0.3333, 0.0, 0.101], ["C", 0.1667, 0.1667, 0.101], ["C", 0.3333, 0.5, 0.101], ["C", 0.5, 0.8333, 0.101], ["C", 0.5, 0.3333, 0.101], ["C", 0.6667, 0.6667, 0.101], ["C", 0.8333, 0.0, 0.101], ["C", 0.6667, 0.1667, 0.101], ["C", 0.8333, 0.5, 0.101], ["C", 0.0, 0.8333, 0.101], ["C", 0.0, 0.3333, 0.101], ["Si", 0.1667, 0.6667, 0.1346], ["Si", 0.3333, 0.0, 0.1346], ["Si", 0.1667, 0.1667, 0.1346], ["Si", 0.3333, 0.5, 0.1346], ["Si", 0.5, 0.8333, 0.1346], ["Si", 0.5, 0.3333, 0.1346], ["Si", 0.6667, 0.6667, 0.1346], ["Si", 0.8333, 0.0, 0.1346], ["Si", 0.6667, 0.1667, 0.1346], ["Si", 0.8333, 0.5, 0.1346], ["Si", 0.0, 0.8333, 0.1346], ["Si", 0.0, 0.3333, 0.1346], ["C", 1.0, 0.5, 0.1457], ["C", 0.1667, 0.8333, 0.1457], ["C", 0.0, 0.0, 0.1457], ["C", 0.1667, 0.3333, 0.1457], ["C", 0.3333, 0.6667, 0.1457], ["C", 0.3333, 0.1667, 0.1457], ["C", 0.5, 0.5, 0.1457], ["C", 0.6667, 0.8333, 0.1457], ["C", 0.5, 1.0, 0.1457], ["C", 0.6667, 0.3333, 0.1457], ["C", 0.8333, 0.6667, 0.1457], ["C", 0.8333, 0.1667, 0.1457], ["Si", 1.0, 0.5, 0.1795], ["Si", 0.1667, 0.8333, 0.1795], ["Si", 0.0, 0.0, 0.1795], ["Si", 0.1667, 0.3333, 0.1795], ["Si", 0.3333, 0.6667, 0.1795], ["Si", 0.3333, 0.1667, 0.1795], ["Si", 0.5, 0.5, 0.1795], ["Si", 0.6667, 0.8333, 0.1795], ["Si", 0.5, 1.0, 0.1795], ["Si", 0.6667, 0.3333, 0.1795], ["Si", 0.8333, 0.6667, 0.1795], ["Si", 0.8333, 0.1667, 0.1795], ["C", 0.1667, 0.6667, 0.1907], ["C", 0.3333, 0.0, 0.1907], ["C", 0.1667, 0.1667, 0.1907], ["C", 0.3333, 0.5, 0.1907], ["C", 0.5, 0.8333, 0.1907], ["C", 0.5, 0.3333, 0.1907], ["C", 0.6667, 0.6667, 0.1907], ["C", 0.8333, 0.0, 0.1907], ["C", 0.6667, 0.1667, 0.1907], ["C", 0.8333, 0.5, 0.1907], ["C", 0.0, 0.8333, 0.1907], ["C", 0.0, 0.3333, 0.1907], ["H", 0.1667, 0.6667, 0.2098], ["H", 0.3333, 0.0, 0.2098], ["H", 0.1667, 0.1667, 0.2098], ["H", 0.3333, 0.5, 0.2098], ["H", 0.5, 0.8333, 0.2098], ["H", 0.5, 0.3333, 0.2098], ["H", 0.6667, 0.6667, 0.2098], ["H", 0.8333, 0.0, 0.2098], ["H", 0.6667, 0.1667, 0.2098], ["H", 0.8333, 0.5, 0.2098], ["H", 0.0, 0.8333, 0.2098], ["H", 0.0, 0.3333, 0.2098], ["O", 0.7673, 0.9721, 0.911], ["Ca", 0.1225, 0.75, 0.5957], ["Ca", 0.6985, 0.8144, 0.6904], ["O", 0.8999, 0.4923, 0.8436], ["O", 0.8925, 0.3552, 0.793], ["Ca", 0.6748, 0.5042, 0.5431], ["O", 0.2201, 0.2842, 0.569], ["O", 0.4395, 0.3893, 0.653], ["O", 0.352, 0.831, 0.6185], ["O", 0.5182, 0.0177, 0.9708], ["Ca", 0.0144, 0.8437, 0.541], ["Hf", 0.784, 0.7254, 0.5923], ["Ca", 0.6788, 0.1266, 0.6923], ["O", 0.8305, 0.3559, 0.673], ["O", 0.3488, 0.1704, 0.971], ["O", 0.8932, 0.6322, 0.5705], ["O", 0.0329, 0.5265, 0.9222], ["O", 0.3569, 0.6915, 0.5186], ["Ca", 0.3408, 0.4791, 0.6781], ["O", 0.0621, 0.6115, 0.7074], ["O", 0.9034, 0.2906, 0.5699], ["O", 0.1403, 0.3372, 0.7014], ["O", 0.6919, 0.1602, 0.6161], ["O", 0.8024, 0.0319, 0.6675], ["O", 0.8493, 0.219, 0.8709], ["Ca", 0.889, 0.9054, 0.6417], ["O", 0.2494, 0.6568, 0.5645], ["Ca", 0.1194, 0.385, 0.5945], ["O", 0.3338, 0.6597, 0.9696], ["Ca", 0.8898, 0.2551, 0.6428], ["Ca", 0.5463, 0.8967, 0.7473], ["Ca", 0.7791, 0.3881, 0.5955], ["Ca", 0.4606, 0.7309, 0.5923], ["O", 0.6058, 0.6519, 0.5682], ["O", 0.6655, 0.3355, 0.5184], ["O", 0.825, 0.6834, 0.5186], ["Hf", 0.2183, 0.6217, 0.6397], ["O", 0.1769, 0.8319, 0.9699], ["Ca", 0.1973, 0.194, 0.9488], ["O", 0.507, 0.5112, 0.5186], ["O", 0.5796, 0.2761, 0.5711], ["O", 0.9896, 0.4898, 0.9702], ["Ca", 0.2013, 0.2277, 0.6437], ["O", 0.1032, 0.0208, 0.6652], ["Ca", 0.7954, 0.0619, 0.5927], ["Ca", 0.3335, 0.5024, 0.5417], ["O", 0.9931, 0.4944, 0.5169], ["O", 0.8355, 0.1814, 0.9694], ["O", 0.3214, 0.5319, 0.6157], ["Hf", 0.9195, 0.3375, 0.9423], ["Ca", 0.6855, 0.484, 0.6538], ["O", 0.3228, 0.8234, 0.7387], ["O", 0.1256, 0.4333, 0.659], ["Ca", 0.6743, 0.1754, 0.5424], ["Ca", 0.5963, 0.5507, 0.9576], ["Ca", 0.9124, 0.5632, 0.8035], ["O", 0.1667, 0.344, 0.9713], ["O", 0.9805, 0.8404, 0.6092], ["Ca", 0.3555, 0.817, 0.6958], ["Ca", 0.8727, 0.2274, 0.7598], ["O", 0.32, 0.1566, 0.5174], ["O", 0.6979, 0.5378, 0.6124], ["Ca", 0.0103, 0.1797, 0.5416], ["O", 0.8297, 0.6696, 0.9704], ["O", 0.1824, 0.825, 0.5189], ["O", 0.7544, 0.2804, 0.9205], ["O", 0.59, 0.9078, 0.7106], ["O", 0.4055, 0.4153, 0.9359], ["O", 0.8176, 0.1351, 0.5181], ["O", 0.8662, 0.2783, 0.7205], ["O", 0.9515, 0.7145, 0.7721], ["Ca", 0.8056, 0.9785, 0.9499], ["O", 0.6637, 0.3665, 0.9706], ["Ca", 0.0088, 0.5175, 0.5525], ["Ca", 0.0099, 0.0932, 0.6956], ["O", 0.3139, 0.1455, 0.6154], ["Ca", 0.0978, 0.6951, 0.7449], ["Ca", 0.286, 0.9814, 0.6487], ["O", 0.4733, 0.0157, 0.6707], ["Ca", 0.9526, 0.1307, 0.894], ["O", 0.0105, 0.1677, 0.6169], ["Ca", 0.866, 0.2903, 0.8324], ["Ca", 0.8809, 0.8603, 0.7537], ["Ca", 0.3653, 0.8532, 0.9481], ["Ca", 0.5272, 0.1926, 0.9452], ["O", 0.5424, 0.9264, 0.5631], ["O", 0.7916, 0.7062, 0.6671], ["O", 0.9838, 0.9954, 0.5179], ["Ca", 0.2553, 0.4942, 0.9407], ["O", 0.0365, 0.2595, 0.9269], ["Ca", 0.6362, 0.0681, 0.8993], ["O", 0.4933, 0.9932, 0.5183], ["Hf", 0.0003, 0.4146, 0.6957], ["Hf", 0.346, 0.8431, 0.5428], ["Ca", 0.1104, 0.0642, 0.5928], ["Ca", 0.3602, 0.1938, 0.5533], ["Ca", 0.8979, 0.433, 0.8856], ["O", 0.645, 0.7922, 0.9702], ["O", 0.0507, 0.5336, 0.6156], ["Ca", 0.4515, 0.4096, 0.6114], ["O", 0.9154, 0.8765, 0.7143], ["O", 0.1656, 0.7448, 0.6599], ["Ca", 0.5621, 0.9186, 0.6448], ["O", 0.8844, 0.9317, 0.5675], ["O", 0.2604, 0.9431, 0.5656], ["O", 0.6987, 0.8351, 0.6116], ["O", 0.4238, 0.7059, 0.6673], ["O", 0.0052, 0.0084, 0.9689], ["Ca", 0.9993, 0.7672, 0.6852], ["Ca", 0.9994, 0.6723, 0.949], ["Ca", 0.6973, 0.841, 0.541], ["O", 0.7759, 0.992, 0.7626], ["O", 0.4403, 0.0066, 0.9186], ["O", 0.1681, 0.3439, 0.5177], ["Ca", 0.4655, 0.0699, 0.5967]]}, "definitions": "The barrier for holes is the channel's valence edge less the insulator's, and that for electrons is the insulator's conduction edge less the channel's. By our own rule, the glass's valence edge passes over one filled level for every 20 anions, which in oxides usually puts it 0.2 to 0.7 eV under the highest, and with nitrogen can put it further. Its conduction edge passes over up to as many empty levels that are spread over fewer than ten atoms.", "run_times": ["r²SCAN and HSE06 on the channel's crystal (8 atoms): 8 s on 16 vCPUs (Intel Xeon).", "melt, quench and vibrations of the glass with PET-MAD, 6 runs (109 atoms): 2,020 to 2,781 s each on 4 vCPUs (AMD EPYC).", "r²SCAN relaxation of the glass in the DFT code, 6 runs (109 atoms): 121 to 894 s each on 16 vCPUs (AMD EPYC).", "levels of the glass in the DFT code, once with HSE06 and twice with dielectric-dependent PBE0, 6 runs (109 atoms): 330 to 530 s each on 16 vCPUs (AMD EPYC).", "melt and quench of the insulator on the channel with PET-MAD, 10 runs (283 atoms): 723 to 1,580 s each on 16 vCPUs (AMD EPYC, Intel Xeon).", "r²SCAN relaxation of the stack in the DFT code, 10 runs (379 atoms): 249 to 815 s each on 16 vCPUs (AMD EPYC, Intel Xeon)."]}